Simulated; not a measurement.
{"film": "amorphous In–Ga–Zn oxide (In:Ga:Zn = 3:2:1)", "defect": "one F in place of an O", "series": "F atoms in place of O in amorphous In–Ga–Zn oxide (In:Ga:Zn = 3:2:1), from site to site", "method": "Plane-wave PAW DFT in our DFT code, at the one k-point (¼, ¼, ¼) and at the film's own fixed lattice. r²SCAN found the structures, with the middle of a smooth cutoff at 330 eV in the searches and then at 540 eV. HSE06, DD-PBE0 and HISS are single points at those structures, at 510 eV. DD-PBE0 has 1/ε∞ = 0.267 of exact exchange, by the film's calculated ε∞, and HISS is a double range-separated hybrid. An even number of electrons was relaxed without spin, and then tested for a lower magnetic state in r²SCAN, but not in the hybrids. \"HSE06, relaxed\" is no single point, but has each structure converged again in HSE06. At each charge DFT relaxed starting structures about the site. Where a first round of those gave a form of the wanted sort, with an even number of electrons, a learned potential proposed more. The lowest form of that sort was taken, which needn't be the lowest in the cell. Where hops were searched, it then settled, step by step, into any lower minimum that it reaches with its charge kept, either over less than 0.2 eV or, if that minimum is no hop away, by a way no higher than its lowest hop. The film wasn't annealed about it. At +1 it's the ion F⁻ at the chosen O's site, or within 2.5 Å of it. At −1, r²SCAN searched for a form that traps two further electrons on metals, of which one lies within 4.2 Å of that site or of the ion. Where there is none, or the level (+1/−1) lies over the conduction edge, it's a shallow donor as far as this search shows, and any such trap is at most metastable. Its starts had the ion at or beside its site, so that form and level are for an ion that has had no time to diffuse away. Parting into a neutral vacancy and a distant ion is often lower, and is estimated apart, where both were calculated. That adds the vacancy's formation energy to that of the added ion that is its cell's lowest in r²SCAN, with no interaction or barrier. Charge 0 wasn't searched, since all three traps of one electron that we tested gave it to the band in a larger cell. A formation energy has the Fermi level at the same method's conduction edge, counts F from ½F₂ and O from ½O₂ at rest, and has Kumagai and Oba's correction for a charge's images. A level (q/q′) is the Fermi level at which those charges' lowest forms tie. Unless they say otherwise, levels are counted from the same method's conduction edge in the perfect cell, with its atoms at rest, so a positive one is in the band. The valence edge is that cell's highest filled level, and a level under it means that the holes would rather be in the band. Two charges' forms may lie at different places, and what is calculated from both then includes the energy of that move. The edges are from a 2×2×2 mesh through Γ. Electrons that spread over more than a quarter of the atoms are the band's, and give no value. Atoms' charges and spins, lengths and harmonic wavenumbers are r²SCAN's, the last with all but the defect's own atoms held. A free energy adds the ideal gases, those atoms' modes and an O₂'s spin states, less the chosen O's three modes for each O of the film that those atoms include or replace, and no other change in the film's vibrations or edges. To see whether the glass itself had relaxed, each of r²SCAN's forms was undone and relaxed, which can miss a gain. A form one hop away wasn't, and may include one. It's the end of a hop that was recorded, and others may end lower. In, Ga and Zn count as bonded to O, F or N within 2.65, 2.35 and 2.5 Å, and to Cl within 0.35 more. Two anions are bonded within 2.1 Å, or 2.3 with Cl. A metal's count of O leaves out an added O₂. Its bond to O is broken or made if it passes that length by 0.15 Å on both sides. Coordinates are in Å from the middle of the defect's anions, or from the O that has most of a lone hole, as are a form's distances to the chosen site and to other forms. The film's change leaves out any atom that is added or taken out, with its bonds.", "film's_making": "The film is modelled by 8 cubic, periodic and stoichiometric cells of 174 atoms, with no surface and no hydrogen of their own. A learned potential cooled each from a melt, at 10 K/ps from 1,900 to 700 K, at no pressure. r²SCAN relaxed the cells to zero pressure, though a cube keeps a shear stress of about 1 GPa, and aged them: it put a vacancy (neutral, and +2) or a proton at each O, or a hydride beside each metal atom, relaxed, undid that and relaxed again, and kept any form that was over 0.04 eV lower with no O–O or metal–metal bond. A wider search can still find lower ones. A sputtered or ALD film isn't made so, and its structure may differ.", "known_errors": "At 30 sites of ten such defects in three compositions, r²SCAN's search was repeated with up to twice the starts and other random shakes. Of their 55 forms, 51 kept their energy within 0.05 eV. The other four differed by 0.3 to 0.5 eV (20 to 35% of r²SCAN's mean gap), two each way, so a search can miss a lower form. The two that fell were among the five traps beside F or Cl, so the level (+1/−1) may well be too high, there by 0.15 eV. In cells four times as large, relaxed again in r²SCAN at the lower cutoff and with no new search, 55 formation energies moved by 0.13 eV, and 39 levels by 0.12 (root mean squares; both about 9% of that gap). Those of charged added O, of two holes and of two trapped electrons moved by up to 0.5. At the same structures, 16 r²SCAN levels differed in VASP by 0.04 eV, and 47 formation energies by 0.08 (root mean squares; 3 and 6% of that gap). From each method's conduction edge, 27 two-electron levels of added O, and of N, F or Cl in an O's place, lay on average 0.60 eV higher in r²SCAN than in the RPA with G₀W₀'s edge, and 0.42 higher in HSE06 (20 and 14% of G₀W₀'s gap). DD-PBE0's and HISS's differed from the RPA's by 2 and 4% of it (root mean squares).", "lab_check": "No energy or level of this defect in an amorphous film was compared with a measurement, so those and their trends with composition are unchecked. In crystals, the enthalpies of making ZnF₂ and GaF₃ from their metals' oxides and F₂, with O₂ given off, were compared with measured ones, at 298 K and with r²SCAN's harmonic modes. HSE06's were 2.5% off (0.05 eV for each F; a root mean square), within our bar of 0.2 eV, r²SCAN's and DD-PBE0's 3%, and HISS's 6%. In crystalline In₂O₃ and ZnO, r²SCAN's search found no form that traps further electrons. That agrees with measured films of In₂O₃ and (Mg,Zn)O, in which F is a shallow donor, though most of their F gives no carrier. HSE06's gap of amorphous InGaZnO₄ is 21% under measured ones, and DD-PBE0's and HISS's are 8 to 9% over.", "cell": {"atoms": "In36 Ga24 Zn12 O102", "side_Å": 12.98, "film's_density_g/cm³": 6.15}, "site": "cell 5, site 73 (In2Ga), an O that was chosen at random, apart from its cell's others", "that_O_in_the_perfect_film": {"its_metals_(and_how_many_O_each_has)": "Ga at 1.84 Å (4 O), In at 2.08 Å (6 O), In at 2.11 Å (6 O)", "Bader_charge_e": -1.32, "electron's_potential_energy_over_the_mean_at_O_eV": 0.19, "atoms_within_3.5_Å_of_it_xyz": "O 0.00 0.00 0.00; Ga 1.03 -1.15 -1.00; In 0.24 1.59 -1.32; In -0.74 0.05 1.98; O -2.56 -0.19 0.88; O 1.93 0.16 -1.97; O 1.76 -2.27 0.22; O 1.89 2.23 -0.01; O -0.05 -1.99 -2.21; O 1.39 -0.39 2.71; O -0.60 -2.13 2.24; O -0.81 0.73 -3.02; Ga 1.24 -2.15 2.03; O -1.70 2.47 -1.35; Ga -1.52 -0.97 -2.80; O 0.10 2.18 2.56"}, "cell's_gap_eV": {"r²SCAN": 1.36, "HSE06": 2.47, "DD-PBE0": 3.33, "HISS": 3.4, "HSE06, relaxed": 2.52}, "calculated_static_permittivity_in_the_correction": 14.0, "charges": [{"charge": "+1", "starting_structures": "26", "it_is": "a fluoride ion", "its_anions": [{"atom": "F", "its_metals_(and_how_many_O_each_has)": "In at 2.13 Å (5 O), In at 2.21 Å (5 O)", "Bader_charge_e": -0.8}], "from_the_chosen_site_Å": 0.12, "film's_change": {"furthest_move": "Ga by 0.76 Å", "move_over_0.5_Å": "1 Ga", "bonds_made": "1 Ga–O"}, "atoms_within_3.5_Å_xyz": "F 0.00 0.00 0.00; In 0.21 1.61 -1.38; In -0.80 0.17 2.06; Ga 1.44 -1.35 -1.52; O -2.54 -0.05 0.87; O 1.71 -2.16 0.07; O 1.88 0.35 -2.02; O 1.77 2.26 0.01; O 1.32 -0.28 2.63; Ga 1.18 -2.02 1.88; O -0.09 -1.95 -2.31; O -0.66 -2.01 2.18; O -0.83 0.76 -3.03; O -1.71 2.48 -1.34; Ga -1.57 -0.92 -2.81; O 0.01 2.26 2.57; Zn -2.87 -1.91 0.09", "its_own_atoms'_wavenumbers_cm⁻¹": [402, 246, 181], "formation_energy_eV": {"r²SCAN": -1.28, "HSE06": -1.11, "DD-PBE0": -0.75, "HISS": -0.74, "HSE06, relaxed": -1.07}, "of_which_the_images'_correction_in_r²SCAN_eV": 0.09, "to_add_for_a_free_energy_eV": {"against": "1 bar of F₂ and 0.2 bar of O₂", "100 °C": -0.07, "250 °C": -0.1, "400 °C": -0.13}}, {"charge": "−1", "starting_structures": "47, of which 30 shared their charge with a band, or had no bond to hold it", "it_is": "a fluoride ion, with two electrons trapped near it", "its_anions": [{"atom": "F", "its_metals_(and_how_many_O_each_has)": "Ga at 1.90 Å (3 O), In at 2.28 Å (5 O), In at 2.30 Å (3 O)", "Bader_charge_e": -0.81}], "trapped_electrons": {"of_the_highest_filled_level": "In with 3 O has 23% (and gains 0.69 e), In with 6 O has 14% (and gains 0.39 e)", "closest_of_those_metals": "In–In at 2.86 Å, against 3.55 in the perfect film"}, "from_the_chosen_site_Å": 0.23, "film's_change": {"furthest_move": "O by 2.22 Å", "move_over_0.5_Å": "6 O and 2 In", "bonds_broken": "3 In–O, 1 Ga–O and 1 Zn–O", "bonds_made": "3 In–O and 1 Ga–O"}, "atoms_within_3.5_Å_xyz": "F 0.00 0.00 0.00; Ga 1.01 -0.99 -1.26; In -0.87 0.20 2.10; In -0.40 2.06 -0.96; O 1.71 -2.01 0.08; O -2.55 -0.16 0.89; O 1.65 2.27 -0.06; O 1.23 -0.24 2.58; O -0.27 -1.84 -2.22; O 2.03 0.22 -2.11; Ga 1.10 -2.00 1.88; O -0.80 0.86 -2.75; O -0.73 -2.02 2.22; Ga -1.75 -0.71 -2.68; O -0.05 2.32 2.56", "its_own_atoms'_wavenumbers_cm⁻¹": [440, 287, 186], "trapped_electrons'_Kohn–Sham_level_from_the_conduction_edge_eV": {"r²SCAN": -0.41, "HSE06": -0.99, "DD-PBE0": -1.77, "HISS": -1.53, "HSE06, relaxed": -1.09}, "formation_energy_eV": {"r²SCAN": 1.03, "HSE06": 0.93, "DD-PBE0": 0.58, "HISS": 0.77, "HSE06, relaxed": 0.88}, "of_which_the_images'_correction_in_r²SCAN_eV": 0.06, "to_add_for_a_free_energy_eV": {"against": "1 bar of F₂ and 0.2 bar of O₂"}}], "between_the_charges'_forms_in_r²SCAN_Å": {"+1 and −1": 0.1}, "levels_from_the_conduction_edge_eV": {"(+1/−1)": {"r²SCAN": 1.16, "HSE06": 1.02, "DD-PBE0": 0.66, "HISS": 0.75, "HSE06, relaxed": 0.98}}, "stablest_of_these_charges_at_the_conduction_edge,_before_any_hop": {"r²SCAN": "+1", "HSE06": "+1", "DD-PBE0": "+1", "HISS": "+1", "HSE06, relaxed": "+1"}, "those_methods_agree_on_it": true, "formation_energy_of_this_site's_bare_vacancy,_before_any_settling_elsewhere,_by_charge_eV": {"+2": {"r²SCAN": 2.71, "HSE06": 2.82, "DD-PBE0": 3.59, "HISS": 3.87, "HSE06, relaxed": 2.83}, "0": {"r²SCAN": 3.65, "HSE06": 3.45, "DD-PBE0": 3.51, "HISS": 3.95, "HSE06, relaxed": 3.43}}, "energy_of_filling_it_from_½F₂,_with_electrons_at_the_conduction_edge_eV": {"from charge 0 to +1": {"r²SCAN": -4.93, "HSE06": -4.56, "DD-PBE0": -4.26, "HISS": -4.69, "HSE06, relaxed": -4.51}, "from charge +2 to +1": {"r²SCAN": -3.99, "HSE06": -3.93, "DD-PBE0": -4.34, "HISS": -4.61, "HSE06, relaxed": -3.9}}, "if_it_parts_into_that_vacancy_and_a_distant_ion": {"added_ions_compared_in_this_cell": 2, "formation_energy_of_the_lowest_at_−1_eV": {"r²SCAN": -3.17, "HSE06": -3.17, "DD-PBE0": -3.58, "HISS": -3.98, "HSE06, relaxed": -3.19}, "its_sum_with_the_neutral_vacancy's_eV": {"r²SCAN": 0.47, "HSE06": 0.28, "DD-PBE0": -0.07, "HISS": -0.02, "HSE06, relaxed": 0.24}, "that_sum_over_the_searched_form_at_−1_eV": {"r²SCAN": -0.56, "HSE06": -0.64, "DD-PBE0": -0.65, "HISS": -0.79, "HSE06, relaxed": -0.64}, "level_(+1/−1)_with_that_sum,_from_the_conduction_edge_eV": {"r²SCAN": 0.88, "HSE06": 0.7, "DD-PBE0": 0.34, "HISS": 0.36, "HSE06, relaxed": 0.66}}, "notes": ["At charge −1, in r²SCAN, the highest filled level lies within 0.55 eV of the conduction edge, so in a larger cell the band may take its electrons.", "At charge −1, the film doesn't go back once the defect is undone, but in r²SCAN stays 1.42 eV over where it began.", "In r²SCAN, HSE06, DD-PBE0, HISS and relaxed HSE06 it's a shallow donor here, unless the ion can leave its site behind, and this form at −1 is at most metastable."], "note_on_the_runs": "A run of rough relaxations has up to four, with the time of all and the steps of the longest.", "run_times": ["rough r²SCAN relaxations of a search, in our DFT code, 31 runs (174 atoms): 57 to 1,898 s each on 4 vCPUs (AMD EPYC, Intel Xeon).", "relaxations with a learned potential, and not DFT (174 atoms): 7 s on one shared H100.", "r²SCAN relaxation and single point, in our DFT code, 4 runs (174 atoms): 168 to 236 s each on 8 vCPUs (AMD EPYC).", "single points in HSE06, DD-PBE0, HISS, with the search for lower states, in our DFT code, 3 runs (174 atoms): 41 to 49 s each on one H100.", "HSE06 relaxation and single point, in our DFT code, 3 runs (174 atoms): 23 to 30 s each on one H100.", "r²SCAN force constants by finite differences, in our DFT code, 3 runs (174 atoms): 208 to 405 s each on 8 vCPUs (AMD EPYC, Intel Xeon).", "the molecule F₂ in each method, with its modes, in our DFT code (2 atoms): 270 s on 8 vCPUs (AMD EPYC).", "the molecule O₂ in each method, in our DFT code (2 atoms): 291 s on 8 vCPUs (AMD EPYC).", "single points in r²SCAN, HSE06, DD-PBE0, HISS, with the search for lower states, in our DFT code (174 atoms): 139 s on one H100.", "single points in HSE06, with the search for lower states, in our DFT code (174 atoms): 41 s on one H100."]}